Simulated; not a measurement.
{"formula": "Sc3Ni6Ge2", "space_group": "Im-3m", "property": "electric field gradients and quadrupole couplings", "method": {"name": "r²SCAN", "program": "our DFT code", "known_error": "In our tests on 74 crystals, 83 quadrupole couplings of various elements lay typically 10% from the measured ones, and within 25% four times in five, though small ones can be far off."}, "notes": ["The gradients are for atoms at rest. Vzz is the tensor's principal value of largest size. A coupling is the size of eQVzz/h, for the isotope's tabulated quadrupole moment Q (Stone, IAEA, INDC(NDS)-0833, 2021).", "The gradient at Ni is less sure than the known error says. In our repeats of gradients over 0.3 × 10²¹ V/m² that passed our other checks, our DFT code's and VASP's sizes differed by over a quarter at 17 of 48 sites of Ni and 12 of 44 of Ir, against 4% of all others."], "caution": "Some of these results are doubtful; see the notes after them.", "structure": {"cell": {"a": 8.507}, "sites": [["Sc", "12e", 0.285, 0, 0], ["Ni", "24h", 0, 0.3394, 0.3394], ["Ge", "8c", 0.25, 0.25, 0.25]], "relaxed_in": "r²SCAN", "starting_structure": "a calculated one from the Alexandria database"}, "values": {"sites": {"Sc": {"Vzz_1e21_V_per_m2": 0.55, "asymmetry": 0.0, "Vzz_axis": "along ⟨100⟩", "isotope": "45Sc", "quadrupole_coupling_size_MHz": 2.9, "highest_NQR_line_MHz": 0.621}, "Ni": {"Vzz_1e21_V_per_m2": 2.69, "asymmetry": 0.34, "isotope": "61Ni", "quadrupole_coupling_size_MHz": 10.5, "highest_NQR_line_MHz": 5.37}, "Ge": {"Vzz_1e21_V_per_m2": 2.0, "asymmetry": 0.0, "isotope": "73Ge", "quadrupole_coupling_size_MHz": 9.48, "highest_NQR_line_MHz": 1.58}}}, "ground_state": {"method": "r²SCAN", "program": "our DFT code", "energy_above_hull_meV_per_atom": 20, "magnetic_order": "none"}, "notes_on_the_results": {"notes": ["Among the atoms of Sc, Vzz lies along 3 different directions.", "At Ni and Ge, a coarser mesh of k-points may change the gradient by up to a quarter, or by 0.04 × 10²¹ V/m² where it is small."]}, "run_times": {"this_property": ["Our DFT code, r²SCAN single point with electric field gradients (22 atoms, 9×9×9 k-mesh): 24 s on 16 vCPUs (Intel Xeon).", "Our DFT code, r²SCAN single point with electric field gradients (22 atoms, 7×7×7 k-mesh): 44 s on 4 vCPUs (Intel Xeon).", "Together these used 9.3 vCPU-minutes."]}}